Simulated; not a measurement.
{"formula": "Y3Ag3Ga8", "space_group": "Immm", "property": "relaxed structure and formation energy", "method": {"name": "r²SCAN", "program": "dft", "known_error": "On alloys and other crystals with few anions or none in our tests, it missed measured formation enthalpies by 0.05 eV per atom and volumes by 1.5% on average. Its competing phases and elements may have used one too. Put on one zero, their energies agreed within 0.13 meV per atom in nine of ten, but about one magnetic run in fifty ended in another state."}, "notes": ["A learned potential took the relaxation's first steps, and DFT finished it. No distortion of lower symmetry was looked for, except any that an order of spins or orbitals brings, so the crystal may be unstable against one.", "The hull is built from a list of measured and predicted phases of these elements, in the same method. Most of those were relaxed by a learned potential and then loosely by DFT, which in a few left the potential's cell as it was.", "In our tests the cohesive energies of 22 transition metals missed by 0.4 eV per atom on average, and a compound carries its elements' errors in proportion.", "The states at the Fermi level are averaged over about 0.1 eV.", "A label such as Y1 counts that element's sites, in the structure's order.", "The formation energy is relative to hcp Y (ferromagnetic in r²SCAN, unlike the real metal; the moments lower it by about 40 meV per atom), fcc Ag and α-Ga.", "Our list of phases has no other structure of this formula, so none was compared."], "structure": {"cell": {"a": 4.278, "b": 9.511, "c": 12.927}, "sites": [["Y", "2a", 0, 0, 0], ["Y", "4i", 0, 0, 0.3011], ["Ag", "2d", 0.5, 0, 0.5], ["Ag", "4h", 0, 0.1977, 0.5], ["Ga", "8l", 0, 0.2808, 0.143], ["Ga", "8l", 0, 0.3692, 0.3407]], "relaxed_in": "r²SCAN", "before_relaxation": {"source": "a calculated one from the Materials Project", "space_group": "Immm", "cell": {"a": 4.349, "b": 9.614, "c": 12.978}, "sites": [["Y", "2a", 0, 0, 0], ["Y", "4i", 0, 0, 0.2998], ["Ag", "2d", 0.5, 0, 0.5], ["Ag", "4h", 0, 0.1908, 0.5], ["Ga", "8l", 0, 0.2803, 0.1424], ["Ga", "8l", 0, 0.3691, 0.3412]]}}, "values": {"formation_energy_eV_per_atom": -0.507, "energy_above_hull_meV_per_atom": 1, "cohesive_energy_eV_per_atom": 3.63, "band_gap_eV": 0.0, "states_at_fermi_level_per_eV_per_atom": 0.21, "unenhanced_sommerfeld_coefficient_mJ_per_K2_per_mol_of_atoms": 0.5, "density_g_per_cm3": 7.25, "volume_Å3_per_atom": 18.78, "magnetic_order": "none", "dimensions_of_bonding": 3, "is_polar": false, "nearest_neighbours_Å": {"Ga–Ga": 2.49, "Ag–Ga": 2.63, "Y–Ga": 3.07}, "neighbours": {"Y1": "12 Ga (8 at 3.22 and 4 at 3.25 Å) and 4 Ag at 3.58 Å", "Y2": "10 Ga (4 at 3.07, 4 at 3.08 and 2 at 3.36 Å) and 4 Ag (2 at 3.19 and 2 at 3.35 Å)", "Ag1": "4 Ga at 2.79 Å, 4 Ag at 2.85 Å and 4 Y at 3.35 Å [cuboctahedron]", "Ag2": "6 Ga (2 at 2.63 and 4 at 2.83 Å), 2 Ag at 2.85 Å and 4 Y (2 at 3.19 and 2 at 3.58 Å)", "Ga1": "3 Ga (2 at 2.58 and 1 at 2.69 Å), 3 Ag (1 at 2.79 and 2 at 2.83 Å) and 4 Y (2 at 3.07, 1 at 3.25 and 1 at 3.36 Å)", "Ga2": "4 Ga (1 at 2.49, 2 at 2.58 and 1 at 2.69 Å), 1 Ag at 2.63 Å and 4 Y (2 at 3.08 and 2 at 3.22 Å)"}, "shortest_distances_of_other_pairs_Å": {"Y–Y": 3.89}, "lowest_mixture_of_other_formulas": [{"formula": "YAgGa3", "space_group": "I-4m2", "share_of_atoms": 0.714, "formation_energy_eV_per_atom": -0.479, "structure_is_by_analogy": true}, {"formula": "YGa2", "space_group": "P6/mmm", "share_of_atoms": 0.214, "formation_energy_eV_per_atom": -0.773, "structure_is_from": "the Materials Project"}, {"formula": "Ag", "share_of_atoms": 0.071}], "energy_above_that_mixture_meV_per_atom": 1}, "notes_on_the_results": {"notes": ["The relaxed crystal is itself among the listed phases, one from the Materials Project, and the Materials Project or the COD lists a sample in its space group.", "No lower state came from starting with parallel spins.", "Its electrons could fill whole bands, but these overlap the next by at least 0.77 eV."]}, "run_times": {"relaxation_and_ground_state": ["r²SCAN single point, 2 runs (14 atoms): 14 s (135 k-points, light settings) and 16 s (40 k-points, spin-polarised) on 4 vCPUs (AMD EPYC).", "r²SCAN single point, 3 runs (14 atoms): from 8 s (135 k-points, spin-polarised, light settings) to 13 s (400 k-points) on 16 vCPUs (AMD EPYC), summing to 32 s.", "r²SCAN relaxation, 2 runs (14 atoms): 11 s (135 k-points, 5 steps) and 18 s (400 k-points, 4 steps) on 16 vCPUs (AMD EPYC).", "r²SCAN single point with band energies (14 atoms, 160 k-points, bands at 161 k-points): 17 s on 16 vCPUs (AMD EPYC).", "Together these used 23 vCPU-minutes."]}}